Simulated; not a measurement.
{"title": "Selective deposition: a molecule's loss from a full layer of butanal on hydroxylated monoclinic ZrO₂(-111), with 4.5 bridging OH per nm², by H₂O [water]", "notation": "A star marks what is bound to the surface. Where an atom or a bond is called the face's, it may be the layer's.", "scope": "Only a few sorts of loss were searched, and “the by-product” is whatever leaves the layer. No other isomer of what leaves was searched.", "series": [{"series": "Selective deposition: a molecule's loss from a layer of butanal on each surface, by H₂O [water]", "what_changes": "the surface"}, {"series": "Selective deposition: a molecule's loss from a layer of each inhibitor on hydroxylated monoclinic ZrO₂(-111), with 4.5 bridging OH per nm², by H₂O [water]", "what_changes": "the inhibitor"}, {"series": "Selective deposition: a molecule's loss from a layer of butanal on hydroxylated monoclinic ZrO₂(-111), with 4.5 bridging OH per nm², by each co-reactant", "what_changes": "the co-reactant"}], "method": {"slab": "The slab was cut from the bulk crystal, with 3 trilayers, of which the lowest is held. Water was split on it, at places that were sought with the learned potential PET-MAD and ranked in r²SCAN+rVV10. Its back has the same ending, which is held too. It carries a layer of C₄H₉O from butanal, held by C–O and O–Zr bonds, in place of some of the face's H (butanal + H* → C₄H₉O*), with 4 in the cell, or 3.0 per nm². Learned potentials proposed that packing, and it's full by our own criterion. For each sort of loss up to three molecules were tried, from the half that the potential finds better held (or the nearest pairs, for a disulfide), and the easiest is given. A weaker one may go sooner, and the last ones later. For this record DFT relaxed all but the 45 held atoms of the slab's 178 (Zr₃₆C₁₆H₄₄O₈₂), in a periodic cell of 11.97 by 12.18 Å at 114° (1.33 nm²) that is 30 Å high.", "dft": "Plane-wave PAW DFT in our DFT code, with a cutoff of 540 eV (around which the plane waves fade out), the Γ point alone, Gaussian smearing of 0.01 eV and a dipole correction. Each gas is one molecule in a box, at the same cutoff. Structures were converged on r²SCAN+rVV10's own forces, to 0.03 eV/Å unless a doubt says otherwise, by our optimiser, in which a learned potential only chooses the next point. Each energy is then a single point with a search for lower electronic states, magnetic ones included. The values in HSE06-D3(BJ), optB88-vdW, rev-vdW-DF2 and ωB97M-V are such single points on r²SCAN+rVV10's structures, and not those methods' own minima or saddles. VASP 6.6.1 repeated r²SCAN+rVV10's single points, with its own PAW datasets and a cutoff of 600 eV.", "search_for_poses": "The bound state is the lowest unreacted one that the searches for reactions met, so only places near the reacting sites were tried.", "search_for_reactions": "The sorts of reaction were chosen by rule, from the molecule's groups and the face's sites. Each was searched with the potential PET-MAD (PET-MAD-S 1.6, learned from r²SCAN without spin), with D3(BJ) added, from many docked starts at a few sites of each kind, by climbing from half-made bonds and by driving them. DFT followed the likeliest paths of the likeliest sorts, going by their tops and by how firmly their products are held. A product is its own path's, and a lower one may lie at another site. A saddle has a negative curvature in DFT, and was followed down on both sides. No barrier was searched for between the gas, the bound state and a path's own start. A lower path, or another reaction altogether, may exist.", "warnings": "The optimiser's points go through the program's interface for dynamics, which can warn of a trajectory's energy whenever the search jumps to an unrelated structure. A real change of electronic state at a given structure shows against its single point, and is then listed as a doubt.", "states": "All of these are r²SCAN+rVV10's, unless a key names another method. An atom's number is its place in the cell, and a bonded neighbour is any atom within about 1.3 times the sum of the covalent radii, which at a saddle can be a mere contact. Energies count from the surface before the step, with any arriving gas far away. An imaginary wavenumber is from DFT's curvature along a direction that the optimiser's model gave, so its size is a lower limit. A slab's gap and edges are those of the whole thin slab at its k-points, surface states and underside included, so they aren't the material's own. Where a molecule has no bound empty level, its LUMO is a state of its box. The dipole is the whole cell's, and is positive where its positive end is on top. Lists of vibrations hold the other atoms still, and so can give a smaller imaginary one. Positions are those of the molecule and the atoms that hold it, with the vacuum along +z."}, "known_errors": ["This method's transition states missed our check against measurements: r²SCAN+rVV10 put 18 of 19, mostly of small molecules on silicon and metals, lower against the gas than experiments do, and was off by 0.38 eV on average (76% of their mean size, or 3.7 decades in a rate at 250 °C), and rev-vdW-DF2 by 0.30 eV (59%). A second check judged r²SCAN+rVV10's mean errors by pass marks that we fixed beforehand. Its measurements are mostly of small molecules, and its desorptions mostly of weakly bound ones, near 200 K. The 55 free-energy barriers to desorption from metals were 22% off, mostly too high, which passes, but is no better than guessing one value for all (rev-vdW-DF2 was 30% off, mostly too low, and misses). Without Au and Ag r²SCAN+rVV10's error is 32%, which would miss. The 31 on bare oxides and graphite were 18% off, which passes (rev-vdW-DF2 was 29% off, and misses). The 20 prefactors of desorption were 1.5 decades off, mostly too high, which only just passes, but is no better than guessing one value for all. The 16 free-energy barriers to a first reaction on metals were 26% off, mostly too low, which misses (rev-vdW-DF2 was 26% off, mostly too low, and misses). The 14 free-energy barriers to a layer's decomposition on metals were 51% off, mostly too high, which misses, and is no better than guessing one value for all (rev-vdW-DF2 was 50% off, and misses). The worst was four times too high, in a perfect layer that left its fragments no free site, and 3 more layers gave no value. The 10 chances that a precursor reacts at a collision were 4.2 decades off, too high in 8, which misses, and is no better than guessing one value for all (rev-vdW-DF2 was 4.0 decades off, too high in 8, and misses). About half of those references are our estimates from the dose that saturates a face, whereas the calculation is for its best site. The 12 chances that H₂ or CH₄ reacts at a collision with a metal were 1.6 decades off, too high in 12, which passes (rev-vdW-DF2 was 1.0 decades off, too high in 10, and passes). The 43 full layers' densities were 27% off, which misses. On metals the outcome was right for 42 of 43 molecules that react on heating, and 18 of 27 that leave whole, which misses. Another 5 of its slowest cases hadn't ended. No rate was checked for a precursor of Mo, Ru or Hf, on a native oxide, or for any precursor on a layer.", "Outside the rates, energies are electronic ones, extrapolated to no smearing, with no zero-point, thermal or entropy terms and no spin–orbit coupling. They hold for this slab and coverage, and the slab's size wasn't varied for this case.", "The layer is one small, perfect patch, and its neighbours' rearranging adds noise to every energy. A molecule beside a gap, a step or an earlier loss may go much sooner. One that has made further bonds to the face or to its neighbours, which this layer leaves out, may go much later.", "These are calculated steps on ideal slabs, and no forecast of whether or where a film grows, even where the methods agree. A rule that we built on such steps called 22 of 50 published cases of selective deposition rightly (44%), where always saying “no selectivity” gets 25."], "binding": {"value": {"quantity": "adsorption energy, which is negative where it binds. With its sign turned it's the barrier to desorption, if none lies in the way of adsorption", "eV": {"r²SCAN+rVV10": -1.32, "HSE06-D3(BJ)": -1.21, "optB88-vdW": -1.24, "rev-vdW-DF2": -1.17, "ωB97M-V": -1.32, "r²SCAN+rVV10 in VASP": -1.33}, "agreement": "The slab's 5 methods with dispersion agree on the sign, and span 0.15 eV, or 11% of r²SCAN+rVV10's value."}, "held_by": "1 bond between its O and the face's Zr and 1 hydrogen bond between its H and the face's O", "shortest_distances_Å": {"its O to the face's Zr": 2.35, "its H to the face's O": 1.62}, "its_most_stretched_bond": "O–H, by 5%", "states": {"the surface alone": {"bonded_neighbours_Å": {"Zr102": "O81 1.97, O108 2.07, O96 2.08, O114 2.14, O111 2.19, O88 2.29", "O120": "C127 1.36, Zr99 2.06"}, "bader_charges_e": {"Zr102": 2.63, "O120": -1.27}, "gap_eV": {"r²SCAN+rVV10": 4.31, "HSE06-D3(BJ)": 5.45}, "band_edges_from_the_vacuum_eV": {"r²SCAN+rVV10": {"highest_filled": -5.8, "lowest_empty": -1.49}, "HSE06-D3(BJ)": {"highest_filled": -6.54, "lowest_empty": -1.09}}, "dipole_e_Å": 0.45}, "the free molecule": {"bonded_neighbours_Å": {"O179": "H180 0.96, H181 0.96", "H180": "O179 0.96"}, "bader_charges_e": {"O179": -1.13, "H180": 0.57}, "homo_lumo_gap_eV": {"r²SCAN+rVV10": 7.22, "HSE06-D3(BJ)": 7.97}}, "the bound molecule": {"bonded_neighbours_Å": {"Zr102": "O81 2.04, O108 2.07, O96 2.09, O114 2.15, O111 2.24, O88 2.29, O179 2.35", "O120": "C127 1.37, Zr99 2.13", "O179": "H181 0.97, H180 1.01, Zr102 2.35", "H180": "O179 1.01"}, "bader_charges_e": {"Zr102": 2.67, "O120": -1.27, "O179": -1.25, "H180": 0.65, "sum over the atoms from the gas": 0.0}, "gap_eV": {"r²SCAN+rVV10": 4.33, "HSE06-D3(BJ)": 5.44}, "dipole_e_Å": 0.51}}, "vibrations": {"method": "r²SCAN+rVV10, harmonic, with imaginary wavenumbers written as negative", "moving_atoms": "H2O2", "zero_point_energy_less_the_reactants_eV": 0.12, "wavenumbers_per_cm": [3733, 2922, 1635, 1075, 827, 676, 532, 496, 317, 290, 258, 171]}, "positions_Å": "O81 -1.13 6.61 12.45; O88 -3.21 7.47 13.71; O96 0.91 7.61 14.20; Zr99 2.07 5.77 14.30; Zr102 -1.08 7.03 14.44; O108 -1.49 9.03 14.77; O111 0.13 5.15 14.59; O114 -2.37 5.45 15.11; O120 2.08 6.33 16.36; C127 3.08 6.38 17.29; O179 -0.46 6.86 16.71; H180 0.53 6.70 16.68; H181 -0.85 6.01 16.95"}, "reactions": [{"sort": "the group's replacement by the co-reactant", "equation": "C₄H₉O₂* + H₂O → C₄H₁₀O₂ + OH*", "reacting_bonds": {"where_the_path's_search_began": "at a Zr atom bonded to seven O, for the first molecule that was tried", "bonds_to_form": ["H180–O119", "O179–Zr97"], "bonds_to_break": ["O179–H180"], "bonds_free_to_break_or_stay": ["O142–Zr101", "O119–Zr97"]}, "outcome": "One saddle was found on the path. The product has a lower form, which a learned potential found and DFT relaxed, and the way to it wasn't calculated.", "doubts": ["Some of these results are doubtful; see the notes after them."], "values": [{"quantity": "barrier, from the bound molecule to the highest saddle", "eV": {"r²SCAN+rVV10": 1.29, "HSE06-D3(BJ)": 1.29, "optB88-vdW": 1.26, "rev-vdW-DF2": 1.24, "ωB97M-V": 1.43, "r²SCAN+rVV10 in VASP": 1.29}, "agreement": "The slab's 5 methods with dispersion span 0.19 eV, or 15% of r²SCAN+rVV10's value."}, {"quantity": "energy of the highest saddle, from the reactants apart", "eV": {"r²SCAN+rVV10": -0.03, "HSE06-D3(BJ)": 0.08, "optB88-vdW": 0.02, "rev-vdW-DF2": 0.07, "ωB97M-V": 0.11, "r²SCAN+rVV10 in VASP": -0.04}, "agreement": "The slab's 5 methods with dispersion lie on both sides of zero, and span 0.14 eV."}, {"quantity": "reaction energy with all the products on the surface, from the reactants apart", "eV": {"r²SCAN+rVV10": -0.16, "HSE06-D3(BJ)": -0.13, "optB88-vdW": -0.15, "rev-vdW-DF2": -0.08, "ωB97M-V": -0.08, "r²SCAN+rVV10 in VASP": -0.17}, "agreement": "The slab's 5 methods with dispersion agree on the sign, and span 0.08 eV, or 50% of r²SCAN+rVV10's value."}, {"quantity": "reaction energy with the by-product in the gas, from the reactants apart", "eV": {"r²SCAN+rVV10": 1.4, "HSE06-D3(BJ)": 1.41, "optB88-vdW": 1.47, "rev-vdW-DF2": 1.28, "ωB97M-V": 1.53, "r²SCAN+rVV10 in VASP": 1.41}, "agreement": "The slab's 5 methods with dispersion agree on the sign, and span 0.25 eV, or 18% of r²SCAN+rVV10's value."}, {"quantity": "the same, with the product in its settled form", "eV": {"r²SCAN+rVV10": 1.16, "HSE06-D3(BJ)": 1.24, "optB88-vdW": 1.27, "rev-vdW-DF2": 1.08, "ωB97M-V": 1.27, "r²SCAN+rVV10 in VASP": 1.17}, "agreement": "The slab's 5 methods with dispersion agree on the sign, and span 0.19 eV, or 16% of r²SCAN+rVV10's value."}, {"quantity": "desorption energy of the by-product, which includes the surface's relaxation afterwards, with no barrier searched for", "eV": {"r²SCAN+rVV10": 1.56, "HSE06-D3(BJ)": 1.54, "optB88-vdW": 1.62, "rev-vdW-DF2": 1.36, "ωB97M-V": 1.61, "r²SCAN+rVV10 in VASP": 1.58}, "agreement": "The slab's 5 methods with dispersion agree on the sign, and span 0.26 eV, or 17% of r²SCAN+rVV10's value."}], "states": [{"state": "the path's start", "is": "a minimum", "energy_eV": -0.65, "lengths_Å": {"H180–O119": 1.96, "O179–Zr97": 3.75, "O179–H180": 0.98, "O142–Zr101": 2.36, "O119–Zr97": 2.1}}, {"state": "the saddle", "is": "a saddle", "energy_eV": -0.03, "lengths_Å": {"H180–O119": 1.04, "O179–Zr97": 2.32, "O179–H180": 1.42, "O142–Zr101": 2.43, "O119–Zr97": 2.77}, "angles_deg": {"O179–H180–O119": 160, "Zr97–O119–H180": 64, "H180–O179–Zr97": 80, "O119–Zr97–O179": 56}, "imaginary_wavenumber_per_cm": 50, "bonded_neighbours_Å": {"Zr97": "O110 2.05, O89 2.10, O95 2.18, O107 2.18, O86 2.25, O77 2.31, O179 2.32", "Zr101": "O80 2.04, O106 2.09, O95 2.11, O112 2.14, O110 2.18, O90 2.28, O142 2.43", "O119": "H180 1.04, C141 1.41", "O142": "H137 0.99, C141 1.43, Zr101 2.43", "O179": "H181 0.96, Zr97 2.32", "H180": "O119 1.04"}, "bader_charges_e": {"Zr97": 2.68, "Zr101": 2.68, "O119": -1.24, "O142": -1.21, "O179": -1.23, "H180": 0.63}, "gap_eV": {"r²SCAN+rVV10": 4.19, "HSE06-D3(BJ)": 5.34}, "dipole_e_Å": 0.45}, {"state": "the path's end", "is": "a minimum", "energy_eV": -0.16, "lengths_Å": {"H180–O119": 1.0, "O179–Zr97": 2.15, "O179–H180": 1.61, "O142–Zr101": 2.5, "O119–Zr97": 3.74}, "bonded_neighbours_Å": {"Zr97": "O110 2.08, O89 2.10, O95 2.14, O179 2.15, O107 2.20, O86 2.23, O77 2.28", "Zr101": "O80 2.04, O106 2.10, O95 2.13, O112 2.14, O110 2.16, O90 2.28, O142 2.50", "O119": "H180 1.00, C141 1.39", "O142": "H137 0.98, C141 1.44, Zr101 2.50", "O179": "H181 0.96, Zr97 2.15", "H180": "O119 1.00"}, "bader_charges_e": {"Zr97": 2.68, "Zr101": 2.68, "O119": -1.22, "O142": -1.2, "O179": -1.24, "H180": 0.62}, "gap_eV": {"r²SCAN+rVV10": 4.07, "HSE06-D3(BJ)": 5.22}, "dipole_e_Å": 0.35}, {"state": "the surface after the step", "is": "a minimum", "lengths_Å": {"O179–Zr97": 2.07}, "bonded_neighbours_Å": {"Zr97": "O179 2.07, O110 2.08, O89 2.12, O95 2.14, O107 2.20, O86 2.22, O77 2.36", "Zr101": "O80 1.98, O106 2.08, O95 2.12, O112 2.13, O110 2.15, O90 2.27", "O179": "H181 0.96, Zr97 2.07"}, "bader_charges_e": {"Zr97": 2.67, "Zr101": 2.64, "O179": -1.24}, "gap_eV": {"r²SCAN+rVV10": 4.19, "HSE06-D3(BJ)": 5.33}, "band_edges_from_the_vacuum_eV": {"r²SCAN+rVV10": {"highest_filled": -5.81, "lowest_empty": -1.62}, "HSE06-D3(BJ)": {"highest_filled": -6.56, "lowest_empty": -1.23}}, "dipole_e_Å": 0.33}, {"state": "the leaving gas", "is": "a molecule of C₄H₁₀O₂", "lengths_Å": {"H180–O119": 0.96}, "bonded_neighbours_Å": {"O119": "H180 0.96, C141 1.41", "O142": "H137 0.96, C141 1.41", "H180": "O119 0.96"}, "bader_charges_e": {"O119": -1.13, "O142": -1.13, "H180": 0.56}, "homo_lumo_gap_eV": {"r²SCAN+rVV10": 6.59, "HSE06-D3(BJ)": 7.24}}, {"state": "the settled product", "bonded_neighbours_Å": {"Zr97": "O110 2.08, O179 2.14, O95 2.17, O89 2.17, O107 2.18, O86 2.20, O77 2.29", "Zr101": "O80 1.98, O106 2.07, O95 2.08, O112 2.14, O110 2.21, O90 2.27", "O179": "H181 0.96, Zr97 2.14, Zr103 2.65"}, "bader_charges_e": {"Zr97": 2.68, "Zr101": 2.64, "O179": -1.26}, "gap_eV": {"r²SCAN+rVV10": 4.32, "HSE06-D3(BJ)": 5.46}, "dipole_e_Å": 0.44}], "vibrations_at_its_top": {"method": "r²SCAN+rVV10, harmonic, with imaginary wavenumbers written as negative", "moving_atoms": "C4H13O4", "zero_point_energy_less_the_reactants_eV": 0.09, "wavenumbers_per_cm": [3828, 3798, 3273, 3096, 3083, 3066, 3029, 3014, 3013, 2991, 2972, 2744, 2342, 1566, 1503, 1492, 1483, 1477, 1463, 1398, 1385, 1369, 1353, 1322, 1286, 1252, 1206, 1152, 1139, 1127, 1097, 1061, 994, 964, 944, 913, 862, 851, 754, 700, 654, 596, 566, 534, 512, 458, 422, 401, 359, 350, 299, 272, 264, 263, 241, 212, 161, 141, 99, 97, 63, 49, -28]}, "positions_Å": {"the saddle": "O77 7.30 1.98 12.10; O80 4.53 2.91 12.47; O86 8.97 3.62 13.47; O89 8.13 0.08 13.64; O90 2.45 3.76 13.73; O95 6.58 3.86 14.18; Zr97 7.70 2.00 14.37; Zr101 4.56 3.32 14.47; O106 4.15 5.34 14.81; O107 9.76 1.67 14.97; O110 5.74 1.50 14.70; O112 3.29 1.76 15.20; O119 7.63 3.14 16.90; H137 5.77 4.85 16.31; C138 4.03 1.73 20.02; C139 4.54 2.81 19.07; C140 5.82 2.39 18.37; C141 6.44 3.51 17.55; O142 5.45 3.97 16.64; H143 4.74 1.55 20.83; H144 3.90 0.78 19.49; H145 3.08 2.00 20.47; H146 3.78 3.03 18.31; H147 4.70 3.74 19.62; H148 5.63 1.54 17.70; H149 6.57 2.05 19.10; H150 6.68 4.37 18.20; O179 7.67 0.78 16.34; H180 7.65 2.10 16.87; H181 8.53 0.43 16.58", "the surface after the step": "O77 7.30 1.99 12.06; O80 4.57 3.00 12.42; O86 8.92 3.60 13.49; O89 8.13 0.06 13.65; O90 2.45 3.74 13.69; O95 6.59 3.84 14.53; Zr97 7.68 1.99 14.39; Zr101 4.56 3.28 14.38; O106 4.15 5.27 14.86; O107 9.76 1.64 15.00; O110 5.67 1.44 14.43; O112 3.29 1.77 15.20; O179 7.44 1.39 16.36; H181 8.29 1.27 16.80"}, "notes_on_the_results": {"doubts": ["The path's start lies 0.67 eV above the adsorbed complex. No path up to it was converged, so a higher saddle may lie there."]}}], "other_sorts_that_were_searched": [{"sort": "the group's removal with the co-reactant", "equation": "C₄H₉O* + H₂O → C₄H₁₀O₂ + H*", "outcome": "The potential ranked it behind those above, so DFT didn't follow it."}], "notes_on_the_results": {"doubts": ["Every OH bridges two Zr, whereas half of those on the like face of HfO₂ are terminal, so the two differ in their sites as well as their cation."]}, "run_times": ["r²SCAN+rVV10 relaxation in our DFT code, with the learned potential PET-MAD choosing the steps, 6 runs (165 to 181 atoms): 56 to 156 s each on 16 vCPUs (AMD EPYC, Intel Xeon).", "r²SCAN+rVV10 single point in our DFT code, with a search for lower electronic states, 9 runs (165 to 181 atoms): 95 to 349 s each on 16 vCPUs (AMD EPYC, Intel Xeon).", "r²SCAN+rVV10 relaxation of a molecule in our DFT code, with the learned potential PET-MAD choosing the steps, 2 runs (3 to 16 atoms): 14 to 50 s each on 8 vCPUs (AMD EPYC, Intel Xeon).", "r²SCAN+rVV10 single point of a molecule in our DFT code, with a search for lower electronic states, 2 runs (3 to 16 atoms): 15 to 48 s each on 8 vCPUs (AMD EPYC, Intel Xeon).", "search for the step's paths with the learned potential PET-MAD and D3(BJ), 2 runs (181 atoms): 5,925 to 13,742 s each on 32 vCPUs (AMD EPYC).", "r²SCAN+rVV10 search for saddles and their ends in our DFT code, with the learned potential PET-MAD choosing the steps (181 atoms): 747 s on 16 vCPUs (AMD EPYC).", "anneals by molecular dynamics, and relaxations with a learned potential, and not DFT (165 atoms): 84 s on one shared H100.", "rev-vdW-DF2 single point in our DFT code, with a search for lower electronic states, 2 runs (165 to 178 atoms): 71 to 78 s each on 16 vCPUs (AMD EPYC).", "optB88-vdW single point in our DFT code, with a search for lower electronic states, 2 runs (165 to 178 atoms): 54 to 91 s each on 16 vCPUs (AMD EPYC, Intel Xeon).", "HSE06-D3(BJ) single point in our DFT code, with a search for lower electronic states, 2 runs (165 to 178 atoms): 1,214 to 1,288 s each on 16 vCPUs (Intel Xeon).", "ωB97M-V single point in our DFT code, with a search for lower electronic states, 2 runs (165 to 178 atoms): 3,399 to 4,784 s each on 16 vCPUs (Intel Xeon).", "rev-vdW-DF2 single point of a molecule in our DFT code, with a search for lower electronic states, 2 runs (3 to 16 atoms): 9 to 30 s each on 8 vCPUs (AMD EPYC).", "optB88-vdW single point of a molecule in our DFT code, with a search for lower electronic states, 2 runs (3 to 16 atoms): 16 to 24 s each on 8 vCPUs (AMD EPYC).", "HSE06-D3(BJ) single point of a molecule in our DFT code, with a search for lower electronic states, 2 runs (3 to 16 atoms): 10 to 37 s each on 8 vCPUs (AMD EPYC).", "ωB97M-V single point of a molecule in our DFT code, with a search for lower electronic states, 2 runs (3 to 16 atoms): 44 to 86 s each on 8 vCPUs (AMD EPYC).", "rev-vdW-DF2 single points on 4 structures in our DFT code, with a search for lower electronic states (181 atoms): 351 s on 16 vCPUs (Intel Xeon).", "optB88-vdW single points on 4 structures in our DFT code, with a search for lower electronic states (181 atoms): 674 s on 16 vCPUs (Intel Xeon).", "HSE06-D3(BJ) single points on 4 structures in our DFT code, with a search for lower electronic states (181 atoms): 1,608 s on 16 vCPUs (AMD EPYC).", "ωB97M-V single points on 4 structures in our DFT code, with a search for lower electronic states (181 atoms): 8,069 s on 16 vCPUs (AMD EPYC).", "r²SCAN+rVV10 force constants by finite differences in our DFT code, 13 runs (165 to 181 atoms): 138 to 2,665 s each on 16 vCPUs (AMD EPYC, Intel Xeon).", "r²SCAN+rVV10 force constants by finite differences in our DFT code, 2 runs (3 to 16 atoms): 57 to 585 s each on 8 vCPUs (AMD EPYC)."]}